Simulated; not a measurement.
{"formula": "Rh3Sb2As2", "space_group": "P2_1/c", "property": "orbital make-up of the electronic states", "method": {"name": "r²SCAN, with Löwdin's projections of the states", "program": "our DFT code", "known_error": "In our tests on 61 crystals, our DFT code and VASP agreed within 0.05 eV on a centre and 1 point on a share nine times in ten, but another choice of orbitals often changes a share by 10 to 60% of itself, and typically moves a centre by 0.1 eV, or by 0.3 for an early metal's d and 0.7 for a metal's p."}, "notes": ["Our DFT code projects the states on free atoms' orbitals, made orthogonal by Löwdin's method, and our own script averages over energy, so counts and shares are approximate.", "A shell's centre is the mean energy of the middle 80% of its filled states, over all its element's atoms, and its marks are the means around their 10% and 90% points. Its count includes its share of the bonds, so a formally empty shell has one too.", "Energies are from the Fermi level, and states are counted down to −12 eV, or −17 for Sb 5s, Sb 5p, As 4s and As 4p. A shell may have gaps between its marks, so its centre is a mean and needn't be a level. Weight in a distant band can pull a mark far out, and the centre too.", "Densities of states are of both spins, and are converged to about 5%, except beside narrow peaks and in dips. Those at the Fermi level are averaged over about 0.1 eV, so beside a steep edge they take in its tail.", "The rest of the states lies in shells that aren't named, such as most elements' outer s, or in no orbital, as between the atoms. Most metals' empty p shells aren't projected on, so their neighbours' counts and shares take in part of that weight.", "These states are calculated without spin–orbit coupling, which would split Sb 5p."], "values": {"filled_shells": {"Rh 4d": {"electrons_per_atom": 8.3, "centre_eV": -3.27, "lower_mark_eV": -5.5, "upper_mark_eV": -1.4}, "Sb 5s": {"electrons_per_atom": 1.7, "centre_eV": -9.86, "lower_mark_eV": -11.3, "upper_mark_eV": -4.8}, "Sb 5p": {"electrons_per_atom": 3.1, "centre_eV": -3.79, "lower_mark_eV": -6.7, "upper_mark_eV": -1.1}, "As 4s": {"electrons_per_atom": 1.7, "centre_eV": -11.77, "lower_mark_eV": -12.7, "upper_mark_eV": -6.6}, "As 4p": {"electrons_per_atom": 3.3, "centre_eV": -4.12, "lower_mark_eV": -6.2, "upper_mark_eV": -1.1}}, "states_at_the_fermi_level_per_eV_per_atom": 0.54, "mean_states_per_eV_per_atom_in_ranges_from_the_fermi_level": {"−1.5 to 0 eV": 0.44, "−0.3 to 0 eV": 0.42, "0 to 0.3 eV": 0.5, "0 to 1.5 eV": 0.52}, "shares_at_the_fermi_level_percent": {"Rh 4d": 47, "As 4p": 22, "Sb 5p": 20, "Sb 5s": 4, "As 4s": 3, "the rest": 4}, "states_at_the_fermi_level_per_eV_per_atom_of_its_element": {"Rh 4d": 0.6, "Sb 5s": 0.084, "Sb 5p": 0.38, "As 4s": 0.055, "As 4p": 0.41}}, "structure": {"cell": {"a": 6.648, "b": 6.716, "c": 6.569, "beta": 113.55}, "sites": [["Rh", "2a", 0, 0, 0], ["Rh", "4e", 0.3073, 0.0191, 0.794], ["Sb", "4e", 0.1306, 0.6564, 0.8977], ["As", "4e", 0.3632, 0.159, 0.1594]], "relaxed_in": "r²SCAN", "starting_structure": "a calculated one from the Alexandria database"}, "ground_state": {"method": "r²SCAN", "program": "our DFT code", "energy_above_hull_meV_per_atom": 98, "magnetic_order": "none"}, "notes_on_the_results": {"notes": ["Within 1.5 eV of the Fermi level the density of states, per eV and atom and averaged over about 0.1 eV, is highest (0.74) at the lower end of that range. Within 1.5 eV of the Fermi level it is lowest (0.28) at −0.40 eV."]}, "run_times": {"this_property": ["Our DFT code, r²SCAN single point with density of states (14 atoms, 6×6×6 k-mesh, 1,210-point k-mesh for the density of states): 2.4 min on 16 vCPUs (Intel Xeon)."]}}